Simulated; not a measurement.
{"material": "Al on H-terminated diamond(001)", "family": "contacts to diamond", "design": {"semiconductor": "diamond", "face": "(001)", "contact": "Al", "termination": "H"}, "name": "Al on H-terminated diamond(001)", "semiconductor": "diamond", "semiconductor_face": "(001)", "contact": "Al", "contact_structure": "fcc", "contact_space_group": "Fm-3m", "spin": "none, so any magnetic order is left out", "terminating_element": "H", "segregated_element": null, "method": "Periodic cells of alternating semiconductor and contact, each with two interfaces and its own orientation of the contact, which takes the strain. The learned potential PET-MAD chose each cell's endings and arrangement. Our DFT code then relaxed all but the semiconductor's middle in r²SCAN (PAW, 480 eV). The shape in which cell 2 was searched couldn't hold the diamond's dimers in straight rows, so after its relaxation it was doubled, its dimers were aligned, and the potential and then r²SCAN relaxed it again, on the same k-points. A barrier joins r²SCAN's Fermi level to the bulk's HSE06 band edges through the electrostatic potential in that middle, with spin–orbit coupling in the valence edge. It and the interface energy are means of the cell's two interfaces. The interface energy is against the bulk semiconductor and the strained contact, whose strain energy is the learned potential's, at the chemical potentials given, which are in the middle of any range that is left free, and against the pure element for any added atoms. That with no reservoir has each cell at the potentials that favour it least, of those that the two crystals allow. A relaxation has settled once its forces are under 0.12 eV/Å and the next step promises under 0.03 eV, or once they are under 0.35 eV/Å and two steps have gained under 0.03 eV.", "check_against_measurements": {"summary": "This method failed its comparison with measurements on such contacts. Against published hole barriers of 38 contacts on bare or terminated diamond, it was 0.62 eV off (root mean square), and 0.31 eV too high on average. The difference between two contacts or terminations was 0.66 eV off, which ties with the 0.67 eV of predicting none. Compounds and interface energies are unchecked. That comparison came before terminated faces were made to keep their order, and a rerun of most of those cases was no better. The calculated gap is 5.30 eV, against a measured 5.47 (as quoted by Baumann and Nemanich, Journal of Applied Physics 83, 2072, 1998). So these values are this method's, and aren't known to be a real contact's.", "properties": {}}, "notes": ["every interface is clean and at 0 K; the search lets the outer 3 to 4 Å of each crystal mix, which for a reactive metal can take up most or all of the contact, as that may be only 11 Å thick", "the search is short and can miss the lowest arrangement, and the barriers have no image lowering or band bending", "the k-mesh is shifted to leave out the zone's centre, so states at a band's very edge aren't sampled; a negative barrier means that the Fermi level lies in the band, and its size is rough", "VASP supplied the band edges' small steps from the k-mesh to the true extrema, and the spin–orbit shift", "each face has one terminating atom for each of its outer atoms, and the search favoured arrangements that keep that layer on it under the contact"], "caution": "Some of these results are doubtful; see the notes after them.", "electron_barrier_eV": 4.92, "hole_barrier_eV": 0.37, "hse06_band_gap_eV": 5.3, "interface_energy_J_per_m2": 1.16, "interface_energy_with_no_reservoir_J_per_m2": 1.16, "values_are": "means over the cells", "cells_without_a_result": 0, "barrier_standard_error_eV": 0.1, "barrier_standard_error_is": "from the 0.14 eV by which such a contact's cells usually scatter", "chemical_potentials_against_the_elements_eV": {"C": 0.0, "Al": 0.0}, "cells": [{"contact_face": "(111)", "contact_strains_percent": [3.0, 1.9], "area_angstrom2": 50.7, "formula": "C160H16Al42", "electron_barrier_eV": 4.94, "hole_barrier_eV": 0.35, "interface_energy_J_per_m2": 1.1, "k_mesh": [6, 4, 1], "largest_force_eV_per_angstrom": 0.271, "relaxation_settled": true, "thickest_mixed_layer_angstrom": 0.0, "contact_atoms": 42, "contact_atoms_over_3.6_angstrom_from_the_semiconductors": 42, "structure_from_the_learned_potential": {"lattice_angstrom": [[-5.035, 0.0, 0.0], [-2.518, -10.071, 0.0], [1.904, 1.626, 37.24]], "species": ["Al", "Al", "Al", "Al", "Al", "Al", "Al", "Al", "Al", "Al", "Al", "Al", "Al", "Al", "H", "H", "H", "H", "H", "H", "H", "H", "C", "C", "C", "C", "C", "C", "C", "C", "C", "C", "C", "C", "C", "C", "C", "C", "C", "C", "C", "C", "C", "C", "C", "C", "C", "C", "C", "C", "C", "C", "C", "C", "C", "C", "C", "C", "C", "C", "C", "C", "C", "C", "C", "C", "C", "C", "C", "C", "C", "C", "C", "C", "C", "C", "C", "C", "C", "C", "C", "C", "C", "C", "C", "C", "C", "C", "C", "C", "C", "C", "C", "C", "C", "C", "C", "C", "C", "C", "C", "C", "C", "C", "C", "C", "C", "C", "C", "C", "C", "C", "C", "C", "C", "C", "C", "C", "C", "C", "C", "C", "C", "C", "C", "C", "C", "C", "C", "C", "C", "C", "C", "C", "C", "C", "C", "C", "C", "C", "C", "C", "C", "C", "C", "C", "C", "C", "C", "C", "C", "C", "C", "C", "C", "C", "C", "C", "C", "C", "C", "C", "C", "C", "C", "C", "C", "C", "C", "C", "C", "C", "C", "C", "C", "C", "C", "C", "C", "C", "C", "C", "H", "H", "H", "H", "H", "H", "H", "H", "Al", "Al", "Al", "Al", "Al", "Al", "Al", "Al", "Al", "Al", "Al", "Al", "Al", "Al", "Al", "Al", "Al", "Al", "Al", "Al", "Al", "Al", "Al", "Al", "Al", "Al", "Al", "Al"], "cartesian_positions_angstrom": [[-3.578, -2.495, -14.794], [-6.096, -3.935, -14.794], [-1.06, -1.055, -14.793], [-3.579, -5.372, -14.792], [-6.096, -9.689, -14.792], [-3.578, -8.249, -14.792], [-6.096, -6.812, -14.791], [-5.25, -2.495, -12.515], [-2.731, -3.932, -12.512], [-2.731, -9.684, -12.509], [-5.248, -8.254, -12.51], [-5.249, -5.377, -12.509], [-2.731, -6.807, -12.507], [-2.73, -1.058, -12.508], [-6.298, -7.579, -8.948], [-1.26, -2.535, -8.94], [-3.789, -5.014, -8.944], [-3.781, -10.058, -8.941], [-6.288, -10.052, -8.941], [-3.78, -7.568, -8.945], [-1.254, -5.019, -8.942], [-3.783, -2.533, -8.94], [-1.258, -2.969, -7.939], [-6.295, -8.002, -7.941], [-3.78, -4.583, -7.941], [-6.295, -9.619, -7.939], [-3.779, -9.621, -7.942], [-3.778, -2.968, -7.938], [-3.779, -8.002, -7.943], [-1.259, -4.586, -7.94], [-5.035, -2.609, -7.128], [-5.036, -4.941, -7.129], [-2.517, -2.608, -7.13], [-2.52, -4.941, -7.131], [-2.521, -9.974, -7.131], [-5.037, -7.648, -7.13], [-5.037, -9.972, -7.131], [-2.519, -7.649, -7.132], [-5.038, -1.255, -6.317], [-5.037, -6.295, -6.316], [-2.518, -1.256, -6.317], [-2.518, -6.296, -6.322], [-5.036, -3.776, -6.141], [-2.517, -3.777, -6.144], [-2.517, -8.811, -6.14], [-5.036, -8.809, -6.14], [-3.776, -6.293, -5.386], [-6.296, -6.29, -5.387], [-1.258, -1.261, -5.388], [-3.777, -1.26, -5.39], [-1.258, -3.778, -5.292], [-3.78, -3.776, -5.296], [-3.778, -8.809, -5.292], [-6.294, -8.807, -5.292], [-1.258, -0.007, -4.448], [-1.258, -2.511, -4.447], [-6.293, -7.54, -4.449], [-3.779, -0.004, -4.449], [-6.295, -5.044, -4.449], [-3.777, -2.508, -4.45], [-3.776, -5.045, -4.45], [-3.775, -7.545, -4.452], [-5.036, -10.071, -3.561], [-5.036, -7.553, -3.561], [-5.036, -5.036, -3.561], [-2.518, -10.071, -3.561], [-2.518, -7.553, -3.561], [-2.518, -5.036, -3.561], [-2.518, -2.518, -3.561], [-5.036, -2.518, -3.561], [-5.036, -8.812, -2.67], [-5.036, -6.294, -2.67], [-5.036, -3.777, -2.67], [-2.518, -8.812, -2.67], [-2.518, -6.294, -2.67], [-2.518, -3.777, -2.67], [-2.518, -1.259, -2.67], [-5.036, -1.259, -2.67], [-1.259, -1.259, -1.78], [-3.777, -8.812, -1.78], [-3.777, -6.294, -1.78], [-3.777, -1.259, -1.78], [-6.294, -8.812, -1.78], [-6.294, -6.294, -1.78], [-1.259, -3.777, -1.78], [-3.777, -3.777, -1.78], [-3.777, -10.071, -0.89], [-3.777, -7.553, -0.89], [-3.777, -5.036, -0.89], [-3.777, 0.0, -0.89], [-6.294, -7.553, -0.89], [-6.294, -5.036, -0.89], [-1.259, -2.518, -0.89], [-3.777, -2.518, -0.89], [-5.036, -2.518, 0.0], [-2.518, -10.071, 0.0], [-2.518, -7.553, 0.0], [-2.518, -2.518, 0.0], [-5.036, -10.071, 0.0], [-5.036, -7.553, 0.0], [-5.036, -5.036, 0.0], [-2.518, -5.036, 0.0], [-5.036, -1.259, 0.89], [-2.518, -8.812, 0.89], [-2.518, -6.294, 0.89], [-2.518, -1.259, 0.89], [-5.036, -8.812, 0.89], [-5.036, -6.294, 0.89], [-5.036, -3.777, 0.89], [-2.518, -3.777, 0.89], [-3.777, -3.777, 1.78], [-3.777, -1.259, 1.78], [-6.294, -8.812, 1.78], [-1.259, -3.777, 1.78], [-1.259, -1.259, 1.78], [-3.777, -8.812, 1.78], [-3.777, -6.294, 1.78], [-6.294, -6.294, 1.78], [-3.777, -2.518, 2.67], [-6.294, -10.071, 2.67], [-6.294, -7.553, 2.67], [-1.259, -2.518, 2.67], [-3.777, -10.071, 2.67], [-3.777, -7.553, 2.67], [-3.777, -5.036, 2.67], [-1.259, -5.036, 2.67], [-2.518, -5.036, 3.561], [-2.518, -2.518, 3.561], [-5.036, -10.071, 3.561], [-5.036, -5.036, 3.561], [-5.036, -2.518, 3.561], [-2.518, -10.071, 3.561], [-2.518, -7.553, 3.561], [-5.036, -7.553, 3.561], [-5.033, -8.826, 4.452], [-2.516, -1.246, 4.452], [-5.033, -6.281, 4.452], [-2.515, -3.79, 4.451], [-2.517, -8.826, 4.451], [-5.036, -1.244, 4.452], [-2.516, -6.28, 4.451], [-5.034, -3.791, 4.452], [-3.774, -8.825, 5.343], [-6.294, -6.282, 5.34], [-6.293, -8.824, 5.342], [-1.257, -1.246, 5.343], [-1.257, -3.79, 5.341], [-3.775, -6.28, 5.34], [-3.776, -1.246, 5.339], [-3.776, -3.789, 5.34], [-6.292, -7.554, 6.179], [-3.776, -7.553, 6.181], [-1.259, -2.519, 6.182], [-3.773, -2.518, 6.18], [-3.776, -10.07, 6.282], [-3.778, -0.0, 6.282], [-1.257, -5.037, 6.28], [-3.775, -5.034, 6.28], [-2.517, -7.553, 7.028], [-5.037, -7.555, 7.028], [-5.034, -2.518, 7.032], [-2.518, -2.516, 7.032], [-2.514, -0.001, 7.209], [-2.517, -5.036, 7.207], [0.002, 0.0, 7.21], [-5.034, -5.035, 7.208], [-2.516, -8.715, 8.02], [-2.518, -6.389, 8.018], [-5.038, -6.39, 8.018], [-5.032, -1.353, 8.023], [-5.033, -3.682, 8.021], [-5.035, -8.717, 8.018], [-2.515, -3.681, 8.018], [-2.513, -1.353, 8.019], [-1.256, -3.326, 8.834], [-3.773, -8.361, 8.831], [-3.78, -6.742, 8.83], [-3.771, -1.71, 8.832], [-6.29, -8.36, 8.834], [-3.773, -3.323, 8.828], [-6.297, -6.744, 8.83], [-1.255, -1.709, 8.832], [-3.774, -1.276, 9.834], [-3.782, -6.311, 9.834], [-1.257, -3.76, 9.836], [-3.766, -8.791, 9.834], [-3.774, -3.761, 9.83], [-6.283, -8.793, 9.837], [-6.298, -6.314, 9.833], [-1.25, -1.274, 9.832], [-5.043, -9.524, 13.397], [-2.526, -5.203, 13.401], [-5.044, -0.882, 13.397], [-2.526, -8.076, 13.4], [-2.527, -2.329, 13.402], [-5.044, -6.646, 13.399], [-5.044, -3.765, 13.407], [-6.72, -9.508, 15.679], [-1.685, -0.878, 15.68], [-4.203, -8.072, 15.68], [-1.684, -6.632, 15.682], [-4.202, -5.195, 15.682], [-4.203, -2.314, 15.682], [-1.686, -3.754, 15.684], [-5.88, -8.069, 17.932], [-3.362, -6.63, 17.933], [-5.88, -5.191, 17.934], [-3.362, -0.874, 17.932], [-3.361, -9.507, 17.932], [-3.363, -3.752, 17.933], [-0.844, -2.313, 17.934], [-5.035, -9.505, 20.192], [-2.518, -8.066, 20.194], [-5.036, -6.628, 20.194], [-2.518, -2.311, 20.192], [-5.035, -0.872, 20.194], [-2.518, -5.189, 20.194], [-5.036, -3.75, 20.194]]}, "structure_relaxed_in_r2scan": {"lattice_angstrom": [[-5.035, 0.0, 0.0], [-2.518, -10.071, 0.0], [1.891, 1.625, 37.289]], "species": ["Al", "Al", "Al", "Al", "Al", "Al", "Al", "Al", "Al", "Al", "Al", "Al", "Al", "Al", "H", "H", "H", "H", "H", "H", "H", "H", "C", "C", "C", "C", "C", "C", "C", "C", "C", "C", "C", "C", "C", "C", "C", "C", "C", "C", "C", "C", "C", "C", "C", "C", "C", "C", "C", "C", "C", "C", "C", "C", "C", "C", "C", "C", "C", "C", "C", "C", "C", "C", "C", "C", "C", "C", "C", "C", "C", "C", "C", "C", "C", "C", "C", "C", "C", "C", "C", "C", "C", "C", "C", "C", "C", "C", "C", "C", "C", "C", "C", "C", "C", "C", "C", "C", "C", "C", "C", "C", "C", "C", "C", "C", "C", "C", "C", "C", "C", "C", "C", "C", "C", "C", "C", "C", "C", "C", "C", "C", "C", "C", "C", "C", "C", "C", "C", "C", "C", "C", "C", "C", "C", "C", "C", "C", "C", "C", "C", "C", "C", "C", "C", "C", "C", "C", "C", "C", "C", "C", "C", "C", "C", "C", "C", "C", "C", "C", "C", "C", "C", "C", "C", "C", "C", "C", "C", "C", "C", "C", "C", "C", "C", "C", "C", "C", "C", "C", "C", "C", "H", "H", "H", "H", "H", "H", "H", "H", "Al", "Al", "Al", "Al", "Al", "Al", "Al", "Al", "Al", "Al", "Al", "Al", "Al", "Al", "Al", "Al", "Al", "Al", "Al", "Al", "Al", "Al", "Al", "Al", "Al", "Al", "Al", "Al"], "cartesian_positions_angstrom": [[-3.574, -2.497, -14.767], [-6.092, -3.937, -14.767], [-1.056, -1.058, -14.767], [-3.574, -5.375, -14.767], [-6.092, -9.691, -14.767], [-3.574, -8.252, -14.767], [-6.092, -6.814, -14.767], [-5.248, -2.496, -12.444], [-2.731, -3.935, -12.443], [-2.73, -9.689, -12.444], [-5.249, -8.252, -12.444], [-5.248, -5.375, -12.444], [-2.731, -6.812, -12.444], [-2.73, -1.058, -12.443], [-6.295, -7.578, -8.941], [-1.263, -2.541, -8.955], [-3.783, -5.012, -8.951], [-3.778, -10.047, -8.947], [-6.298, -10.049, -8.947], [-3.776, -7.576, -8.941], [-1.261, -5.01, -8.952], [-3.774, -2.54, -8.958], [-1.257, -2.966, -7.949], [-6.295, -8.002, -7.935], [-3.781, -4.584, -7.945], [-6.299, -9.621, -7.941], [-3.779, -9.62, -7.94], [-3.775, -2.967, -7.951], [-3.776, -8.005, -7.936], [-1.261, -4.582, -7.946], [-5.033, -2.609, -7.138], [-5.04, -4.94, -7.133], [-2.517, -2.611, -7.138], [-2.521, -4.94, -7.135], [-2.523, -9.98, -7.131], [-5.034, -7.639, -7.126], [-5.039, -9.979, -7.132], [-2.518, -7.641, -7.126], [-5.034, -1.261, -6.323], [-5.033, -6.286, -6.321], [-2.516, -1.262, -6.325], [-2.52, -6.29, -6.324], [-5.034, -3.772, -6.144], [-2.519, -3.774, -6.144], [-2.519, -8.813, -6.142], [-5.036, -8.812, -6.142], [-3.775, -6.292, -5.392], [-6.294, -6.292, -5.396], [-1.257, -1.261, -5.396], [-3.774, -1.259, -5.394], [-1.26, -3.777, -5.296], [-3.778, -3.775, -5.295], [-3.777, -8.813, -5.294], [-6.295, -8.812, -5.294], [-1.257, -0.011, -4.451], [-1.258, -2.51, -4.451], [-6.297, -7.544, -4.45], [-3.777, -0.008, -4.451], [-6.293, -5.043, -4.45], [-3.778, -2.508, -4.45], [-3.777, -5.041, -4.45], [-3.776, -7.545, -4.449], [-5.036, -10.071, -3.561], [-5.036, -7.553, -3.561], [-5.036, -5.036, -3.561], [-2.518, -10.071, -3.561], [-2.518, -7.553, -3.561], [-2.518, -5.036, -3.561], [-2.518, -2.518, -3.561], [-5.036, -2.518, -3.561], [-5.036, -8.812, -2.67], [-5.036, -6.294, -2.67], [-5.036, -3.777, -2.67], [-2.518, -8.812, -2.67], [-2.518, -6.294, -2.67], [-2.518, -3.777, -2.67], [-2.518, -1.259, -2.67], [-5.036, -1.259, -2.67], [-1.259, -1.259, -1.78], [-3.777, -8.812, -1.78], [-3.777, -6.294, -1.78], [-3.777, -1.259, -1.78], [-6.294, -8.812, -1.78], [-6.294, -6.294, -1.78], [-1.259, -3.777, -1.78], [-3.777, -3.777, -1.78], [-3.777, -10.071, -0.89], [-3.777, -7.553, -0.89], [-3.777, -5.036, -0.89], [-3.777, 0.0, -0.89], [-6.294, -7.553, -0.89], [-6.294, -5.036, -0.89], [-1.259, -2.518, -0.89], [-3.777, -2.518, -0.89], [-5.036, -2.518, 0.0], [-2.518, -10.071, 0.0], [-2.518, -7.553, 0.0], [-2.518, -2.518, 0.0], [-5.036, -10.071, 0.0], [-5.036, -7.553, 0.0], [-5.036, -5.036, 0.0], [-2.518, -5.036, 0.0], [-5.036, -1.259, 0.89], [-2.518, -8.812, 0.89], [-2.518, -6.294, 0.89], [-2.518, -1.259, 0.89], [-5.036, -8.812, 0.89], [-5.036, -6.294, 0.89], [-5.036, -3.777, 0.89], [-2.518, -3.777, 0.89], [-3.777, -3.777, 1.78], [-3.777, -1.259, 1.78], [-6.294, -8.812, 1.78], [-1.259, -3.777, 1.78], [-1.259, -1.259, 1.78], [-3.777, -8.812, 1.78], [-3.777, -6.294, 1.78], [-6.294, -6.294, 1.78], [-3.777, -2.518, 2.67], [-6.294, -10.071, 2.67], [-6.294, -7.553, 2.67], [-1.259, -2.518, 2.67], [-3.777, -10.071, 2.67], [-3.777, -7.553, 2.67], [-3.777, -5.036, 2.67], [-1.259, -5.036, 2.67], [-2.518, -5.036, 3.561], [-2.518, -2.518, 3.561], [-5.036, -10.071, 3.561], [-5.036, -5.036, 3.561], [-5.036, -2.518, 3.561], [-2.518, -10.071, 3.561], [-2.518, -7.553, 3.561], [-5.036, -7.553, 3.561], [-5.04, -8.826, 4.451], [-2.52, -1.246, 4.45], [-5.043, -6.281, 4.451], [-2.521, -3.79, 4.45], [-2.522, -8.827, 4.452], [-5.037, -1.244, 4.451], [-2.524, -6.28, 4.452], [-5.039, -3.79, 4.451], [-3.782, -8.825, 5.342], [-6.301, -6.284, 5.342], [-6.299, -8.82, 5.343], [-1.262, -1.247, 5.339], [-1.262, -3.789, 5.339], [-3.784, -6.282, 5.34], [-3.778, -1.248, 5.341], [-3.779, -3.789, 5.339], [-6.299, -7.552, 6.182], [-3.782, -7.553, 6.178], [-1.259, -2.518, 6.176], [-3.776, -2.518, 6.177], [-3.773, -10.073, 6.285], [-3.776, 0.0, 6.284], [-1.267, -5.036, 6.285], [-3.785, -5.035, 6.285], [-2.524, -7.552, 7.029], [-5.04, -7.553, 7.028], [-5.034, -2.518, 7.03], [-2.518, -2.516, 7.031], [-2.516, -0.001, 7.213], [-2.527, -5.041, 7.214], [0.002, 0.002, 7.216], [-5.043, -5.037, 7.215], [-2.52, -8.718, 8.023], [-2.524, -6.39, 8.025], [-5.042, -6.388, 8.024], [-5.036, -1.352, 8.024], [-5.034, -3.687, 8.025], [-5.036, -8.718, 8.022], [-2.518, -3.688, 8.021], [-2.518, -1.351, 8.023], [-1.26, -3.322, 8.832], [-3.778, -8.356, 8.837], [-3.781, -6.743, 8.84], [-3.778, -1.715, 8.833], [-6.298, -8.355, 8.835], [-3.777, -3.326, 8.834], [-6.297, -6.744, 8.839], [-1.26, -1.71, 8.836], [-3.781, -1.28, 9.836], [-3.784, -6.312, 9.844], [-1.261, -3.756, 9.835], [-3.775, -8.783, 9.842], [-3.778, -3.76, 9.837], [-6.292, -8.784, 9.84], [-6.302, -6.313, 9.843], [-1.258, -1.278, 9.84], [-5.04, -9.514, 13.303], [-2.522, -5.197, 13.302], [-5.04, -0.88, 13.302], [-2.522, -8.073, 13.302], [-2.522, -2.321, 13.301], [-5.04, -6.635, 13.302], [-5.04, -3.758, 13.301], [-6.716, -9.51, 15.626], [-1.68, -0.878, 15.626], [-4.198, -8.072, 15.626], [-1.68, -6.632, 15.626], [-4.198, -5.194, 15.626], [-4.198, -2.316, 15.626], [-1.68, -3.755, 15.626], [-5.888, -8.07, 17.921], [-3.37, -6.63, 17.921], [-5.888, -5.192, 17.921], [-3.37, -0.876, 17.921], [-3.37, -9.508, 17.921], [-3.37, -3.753, 17.921], [-0.852, -2.314, 17.921], [-5.03, -9.505, 20.23], [-2.513, -8.067, 20.229], [-5.03, -6.627, 20.229], [-2.513, -2.312, 20.23], [-5.03, -0.873, 20.23], [-2.513, -5.189, 20.229], [-5.03, -3.751, 20.23]]}}, {"contact_face": "(311)", "contact_strains_percent": [3.0, -6.9], "area_angstrom2": 76.1, "formula": "C264H24Al60", "electron_barrier_eV": 4.9, "hole_barrier_eV": 0.39, "interface_energy_J_per_m2": 1.22, "k_mesh": [6, 2, 1], "largest_force_eV_per_angstrom": 0.095, "relaxation_settled": true, "thickest_mixed_layer_angstrom": 0.0, "contact_atoms": 60, "contact_atoms_over_3.6_angstrom_from_the_semiconductors": 60, "structure_from_the_learned_potential": {"lattice_angstrom": [[-5.035, 0.0, 0.0], [-5.035, -15.106, 0.0], [-1.819, -0.438, 38.28]], "species": ["Al", "Al", "Al", "Al", "Al", "Al", "Al", "Al", "Al", "H", "H", "H", "H", "H", "H", "C", "C", "C", "C", "C", "C", "C", "C", "C", "C", "C", "C", "C", "C", "C", "C", "C", "C", "C", "C", "C", "C", "C", "C", "C", "C", "C", "C", "C", "C", "C", "C", "C", "C", "C", "C", "C", "C", "C", "C", "C", "C", "C", "C", "C", "C", "C", "C", "C", "C", "C", "C", "C", "C", "C", "C", "C", "C", "C", "C", "C", "C", "C", "C", "C", "C", "C", "C", "C", "C", "C", "C", "C", "C", "C", "C", "C", "C", "C", "C", "C", "C", "C", "C", "C", "C", "C", "C", "C", "C", "C", "C", "C", "C", "C", "C", "C", "C", "C", "C", "C", "C", "C", "C", "C", "C", "C", "C", "C", "C", "C", "C", "C", "C", "C", "C", "C", "C", "C", "C", "C", "C", "C", "C", "C", "C", "C", "C", "C", "C", "C", "C", "H", "H", "H", "H", "H", "H", "Al", "Al", "Al", "Al", "Al", "Al", "Al", "Al", "Al", "Al", "Al", "Al", "Al", "Al", "Al", "Al", "Al", "Al", "Al", "Al", "Al", "Al", "Al", "Al", "Al", "Al", "Al", "Al", "Al", "Al", "H", "H", "H", "H", "H", "H", "C", "C", "C", "C", "C", "C", "C", "C", "C", "C", "C", "C", "C", "C", "C", "C", "C", "C", "C", "C", "C", "C", "C", "C", "C", "C", "C", "C", "C", "C", "C", "C", "C", "C", "C", "C", "C", "C", "C", "C", "C", "C", "C", "C", "C", "C", "C", "C", "C", "C", "C", "C", "C", "C", "C", "C", "C", "C", "C", "C", "C", "C", "C", "C", "C", "C", "C", "C", "C", "C", "C", "C", "C", "C", "C", "C", "C", "C", "C", "C", "C", "C", "C", "C", "C", "C", "C", "C", "C", "C", "C", "C", "C", "C", "C", "C", "C", "C", "C", "C", "C", "C", "C", "C", "C", "C", "C", "C", "C", "C", "C", "C", "C", "C", "C", "C", "C", "C", "C", "C", "C", "C", "C", "C", "C", "C", "C", "C", "C", "C", "C", "C", "H", "H", "H", "H", "H", "H", "Al", "Al", "Al", "Al", "Al", "Al", "Al", "Al", "Al", "Al", "Al", "Al", "Al", "Al", "Al", "Al", "Al", "Al", "Al", "Al", "Al"], "cartesian_positions_angstrom": [[-4.208, -6.304, -15.663], [-5.045, -3.785, -15.658], [-0.846, -1.268, -15.657], [-6.789, -5.557, -14.283], [-3.417, -0.519, -14.278], [-2.586, -3.039, -14.276], [-3.46, -7.482, -13.209], [-4.318, -4.968, -13.207], [-5.141, -2.445, -13.199], [-6.308, -6.296, -9.835], [-3.767, -3.776, -9.836], [-6.29, -3.783, -9.834], [-3.743, -6.296, -9.83], [-3.776, -1.26, -9.831], [-1.258, -1.261, -9.828], [-3.316, -6.293, -8.825], [-6.733, -6.297, -8.829], [-6.732, -3.779, -8.833], [-3.32, -1.257, -8.836], [-3.323, -3.778, -8.834], [-1.708, -1.261, -8.831], [-3.673, -5.037, -8.013], [-3.674, -7.552, -8.015], [-6.378, -7.555, -8.017], [-3.676, -2.514, -8.024], [-6.375, -5.038, -8.018], [-1.35, -2.516, -8.02], [-2.513, -2.52, -7.032], [-2.513, 0.003, -7.031], [-5.026, -5.038, -7.203], [-2.504, -5.032, -7.033], [-5.03, -2.519, -7.212], [-2.507, -7.555, -7.029], [-2.518, -1.26, -6.174], [-5.031, -6.293, -6.276], [-2.513, -3.779, -6.186], [-5.031, -3.771, -6.28], [-2.509, -6.294, -6.179], [-5.037, -1.258, -6.286], [-3.784, -6.291, -5.34], [-1.241, -1.258, -5.342], [-3.782, -3.776, -5.339], [-3.796, -1.261, -5.343], [-1.244, -3.775, -5.339], [-6.274, -6.294, -5.334], [-3.791, -5.034, -4.45], [-1.242, -2.512, -4.451], [-3.79, -7.548, -4.45], [-6.279, -5.032, -4.45], [-3.794, -0.008, -4.451], [-3.794, -2.514, -4.45], [-5.036, -5.036, -3.561], [-5.036, -2.518, -3.561], [-2.518, -5.036, -3.561], [-2.518, -2.518, -3.561], [-2.518, 0.0, -3.561], [0.0, 0.0, -3.561], [-5.036, -3.777, -2.67], [-5.036, -1.259, -2.67], [-2.518, -3.777, -2.67], [-2.518, -1.259, -2.67], [-5.036, -6.294, -2.67], [-2.518, -6.294, -2.67], [-3.777, -6.294, -1.78], [-3.777, -3.777, -1.78], [-6.294, -6.294, -1.78], [-6.294, -3.777, -1.78], [-1.259, -1.259, -1.78], [-3.777, -1.259, -1.78], [-3.777, -5.036, -0.89], [-3.777, -2.518, -0.89], [-6.294, -5.036, -0.89], [-1.259, -2.518, -0.89], [-1.259, 0.0, -0.89], [-3.777, 0.0, -0.89], [-2.518, -7.553, 0.0], [-2.518, -5.036, 0.0], [-5.036, -7.553, 0.0], [-5.036, -5.036, 0.0], [-5.036, -2.518, 0.0], [-2.518, -2.518, 0.0], [-2.518, -6.294, 0.89], [-2.518, -3.777, 0.89], [-5.036, -6.294, 0.89], [-5.036, -3.777, 0.89], [-5.036, -1.259, 0.89], [-2.518, -1.259, 0.89], [-3.777, -1.259, 1.78], [-6.294, -6.294, 1.78], [-1.259, -1.259, 1.78], [-3.777, -6.294, 1.78], [-3.777, -3.777, 1.78], [-1.259, -3.777, 1.78], [-6.294, -7.553, 2.67], [-6.294, -5.036, 2.67], [-3.777, -7.553, 2.67], [-3.777, -5.036, 2.67], [-3.777, -2.518, 2.67], [-1.259, -2.518, 2.67], [-2.518, -2.518, 3.561], [-5.036, -7.553, 3.561], [-5.036, -2.518, 3.561], [-2.518, -7.553, 3.561], [-2.518, -5.036, 3.561], [-5.036, -5.036, 3.561], [-5.038, -6.292, 4.453], [-5.038, -1.261, 4.458], [-2.51, -3.777, 4.444], [-2.516, -1.258, 4.447], [-5.028, -3.779, 4.458], [-2.517, -6.293, 4.44], [-3.763, -1.256, 5.335], [-1.274, -1.259, 5.34], [-1.267, -3.776, 5.34], [-3.764, -6.29, 5.335], [-3.754, -3.775, 5.338], [-6.309, -6.29, 5.34], [-3.762, -2.514, 6.224], [-1.276, -2.517, 6.228], [-3.76, -5.032, 6.23], [-1.281, 0.002, 6.225], [-6.31, -5.032, 6.234], [-3.768, -0.002, 6.229], [-5.044, 0.002, 7.062], [-5.037, -2.516, 7.066], [-2.519, -5.039, 7.173], [-5.034, -5.03, 7.072], [-2.521, -2.523, 7.168], [-2.523, -0.003, 7.173], [-5.045, -1.254, 7.917], [-2.522, -6.298, 8.094], [-2.522, -3.776, 8.1], [-5.034, -3.774, 7.92], [-5.035, -6.291, 7.918], [-2.526, -1.262, 8.097], [-3.872, -3.774, 8.913], [-6.203, -3.775, 8.904], [-3.881, -1.254, 8.904], [-6.202, -6.298, 8.902], [-1.172, -1.26, 8.907], [-3.873, -6.296, 8.908], [-4.232, -2.513, 9.719], [-4.236, 0.001, 9.716], [-5.852, -2.517, 9.716], [-0.819, 0.001, 9.709], [-0.822, -5.038, 9.716], [-4.233, -5.038, 9.718], [-3.803, 0.003, 10.718], [-1.251, -0.001, 10.712], [-3.809, -2.515, 10.726], [-1.243, -2.514, 10.72], [-6.289, -5.039, 10.72], [-3.804, -5.04, 10.723], [-4.957, -6.376, 14.093], [-1.617, -1.346, 14.096], [-5.79, -3.857, 14.099], [-4.168, -0.761, 15.169], [-2.478, -5.794, 15.174], [-3.318, -3.278, 15.178], [-1.704, -0.013, 16.546], [-5.06, -5.05, 16.551], [-0.863, -2.531, 16.553], [-2.577, -4.42, 17.685], [-3.416, -1.902, 17.683], [-6.773, -6.938, 17.682], [-4.274, -6.212, 19.004], [-5.113, -3.694, 19.005], [-0.916, -1.176, 19.003], [-3.457, -0.544, 20.165], [-6.814, -5.579, 20.166], [-2.617, -3.061, 20.167], [-5.15, -2.336, 21.491], [-3.474, -7.372, 21.487], [-4.312, -4.854, 21.489], [-6.723, -13.856, -15.664], [-7.561, -11.338, -15.661], [-3.365, -8.821, -15.66], [-9.302, -13.108, -14.286], [-5.941, -8.073, -14.28], [-5.104, -10.592, -14.281], [-5.969, -15.032, -13.208], [-6.829, -12.52, -13.21], [-7.66, -10.0, -13.202], [-8.793, -13.841, -9.838], [-6.305, -11.327, -9.831], [-8.781, -11.327, -9.835], [-6.305, -13.846, -9.834], [-6.313, -8.81, -9.836], [-3.747, -8.815, -9.833], [-6.736, -13.845, -8.83], [-8.362, -13.842, -8.833], [-8.354, -11.331, -8.83], [-6.737, -8.812, -8.829], [-6.735, -11.328, -8.827], [-3.323, -8.812, -8.826], [-6.381, -12.585, -8.015], [-6.385, -15.108, -8.022], [-8.71, -15.106, -8.024], [-6.384, -10.069, -8.013], [-8.716, -12.584, -8.015], [-3.68, -10.072, -8.02], [-5.029, -10.066, -7.202], [-5.026, -7.556, -7.201], [-7.548, -12.59, -7.032], [-5.031, -12.586, -7.203], [-7.553, -10.068, -7.029], [-5.029, -15.105, -7.213], [-5.031, -8.812, -6.274], [-7.554, -13.844, -6.187], [-5.036, -11.33, -6.277], [-7.554, -11.329, -6.178], [-5.036, -13.852, -6.28], [-7.55, -8.811, -6.174], [-6.285, -13.849, -5.34], [-3.783, -8.81, -5.334], [-6.28, -11.333, -5.338], [-6.281, -8.815, -5.338], [-3.791, -11.332, -5.337], [-8.823, -13.851, -5.338], [-6.279, -12.592, -4.45], [-3.79, -10.072, -4.45], [-6.277, -15.111, -4.45], [-8.827, -12.592, -4.45], [-6.281, -7.556, -4.451], [-6.281, -10.074, -4.449], [-7.553, -12.589, -3.561], [-7.553, -10.071, -3.561], [-5.035, -12.589, -3.561], [-5.035, -10.071, -3.561], [-5.035, -7.553, -3.561], [-2.518, -7.553, -3.561], [-7.553, -11.33, -2.67], [-7.553, -8.812, -2.67], [-5.035, -11.33, -2.67], [-5.035, -8.812, -2.67], [-7.553, -13.848, -2.67], [-5.035, -13.848, -2.67], [-6.294, -13.848, -1.78], [-6.294, -11.33, -1.78], [-8.812, -13.848, -1.78], [-8.812, -11.33, -1.78], [-3.777, -8.812, -1.78], [-6.294, -8.812, -1.78], [-6.294, -12.589, -0.89], [-6.294, -10.071, -0.89], [-8.812, -12.589, -0.89], [-3.777, -10.071, -0.89], [-3.777, -7.553, -0.89], [-6.294, -7.553, -0.89], [-5.035, -15.106, 0.0], [-5.035, -12.589, 0.0], [-7.553, -15.106, 0.0], [-7.553, -12.589, 0.0], [-7.553, -10.071, 0.0], [-5.035, -10.071, 0.0], [-5.035, -13.848, 0.89], [-5.035, -11.33, 0.89], [-7.553, -13.848, 0.89], [-7.553, -11.33, 0.89], [-7.553, -8.812, 0.89], [-5.035, -8.812, 0.89], [-6.294, -8.812, 1.78], [-8.812, -13.848, 1.78], [-3.777, -8.812, 1.78], [-6.294, -13.848, 1.78], [-6.294, -11.33, 1.78], [-3.777, -11.33, 1.78], [-8.812, -15.106, 2.67], [-8.812, -12.589, 2.67], [-6.294, -15.106, 2.67], [-6.294, -12.589, 2.67], [-6.294, -10.071, 2.67], [-3.777, -10.071, 2.67], [-5.035, -10.071, 3.561], [-7.553, -15.106, 3.561], [-7.553, -10.071, 3.561], [-5.035, -15.106, 3.561], [-5.035, -12.589, 3.561], [-7.553, -12.589, 3.561], [-7.557, -13.848, 4.446], [-7.551, -8.814, 4.44], [-5.031, -11.329, 4.458], [-5.037, -8.814, 4.452], [-7.545, -11.331, 4.444], [-5.037, -13.845, 4.458], [-6.307, -8.816, 5.34], [-3.764, -8.818, 5.335], [-3.756, -11.331, 5.337], [-6.311, -13.848, 5.336], [-6.303, -11.332, 5.342], [-8.801, -13.852, 5.339], [-6.305, -10.075, 6.233], [-3.756, -10.075, 6.23], [-6.31, -12.593, 6.228], [-3.766, -7.554, 6.22], [-8.798, -12.592, 6.225], [-6.317, -7.554, 6.225], [-7.561, -7.558, 7.165], [-7.55, -10.074, 7.172], [-5.036, -12.587, 7.066], [-7.555, -12.587, 7.168], [-5.03, -10.072, 7.072], [-5.04, -7.55, 7.056], [-7.551, -8.816, 8.098], [-5.038, -13.848, 7.917], [-5.038, -11.328, 7.92], [-7.555, -11.336, 8.103], [-7.558, -13.85, 8.096], [-5.032, -8.81, 7.916], [-6.203, -11.329, 8.91], [-8.909, -11.334, 8.908], [-6.196, -8.809, 8.906], [-8.912, -13.85, 8.907], [-3.87, -8.813, 8.907], [-6.203, -13.845, 8.904], [-5.848, -10.067, 9.718], [-5.841, -7.55, 9.715], [-9.26, -10.069, 9.713], [-4.229, -7.556, 9.718], [-4.23, -12.592, 9.717], [-5.851, -12.589, 9.718], [-6.29, -7.55, 10.711], [-3.782, -7.55, 10.716], [-6.282, -10.066, 10.722], [-3.792, -10.066, 10.717], [-8.838, -12.594, 10.721], [-6.283, -12.589, 10.721], [-7.478, -13.932, 14.09], [-4.125, -8.894, 14.098], [-8.301, -11.408, 14.097], [-6.679, -8.313, 15.172], [-4.997, -13.347, 15.168], [-5.83, -10.829, 15.174], [-4.22, -7.566, 16.549], [-7.576, -12.602, 16.547], [-3.377, -10.084, 16.552], [-5.093, -11.974, 17.681], [-5.931, -9.455, 17.682], [-9.291, -14.492, 17.678], [-6.791, -13.765, 19.001], [-7.629, -11.247, 19.002], [-3.434, -8.729, 19.003], [-5.974, -8.097, 20.166], [-9.331, -13.132, 20.163], [-5.134, -10.614, 20.165], [-7.668, -9.89, 21.487], [-5.99, -14.926, 21.486], [-6.828, -12.408, 21.485]]}, "structure_relaxed_in_r2scan": {"lattice_angstrom": [[-5.035, 0.0, 0.0], [-5.035, -15.106, 0.0], [-1.571, -0.355, 38.11]], "species": ["Al", "Al", "Al", "Al", "Al", "Al", "Al", "Al", "Al", "H", "H", "H", "H", "H", "H", "C", "C", "C", "C", "C", "C", "C", "C", "C", "C", "C", "C", "C", "C", "C", "C", "C", "C", "C", "C", "C", "C", "C", "C", "C", "C", "C", "C", "C", "C", "C", "C", "C", "C", "C", "C", "C", "C", "C", "C", "C", "C", "C", "C", "C", "C", "C", "C", "C", "C", "C", "C", "C", "C", "C", "C", "C", "C", "C", "C", "C", "C", "C", "C", "C", "C", "C", "C", "C", "C", "C", "C", "C", "C", "C", "C", "C", "C", "C", "C", "C", "C", "C", "C", "C", "C", "C", "C", "C", "C", "C", "C", "C", "C", "C", "C", "C", "C", "C", "C", "C", "C", "C", "C", "C", "C", "C", "C", "C", "C", "C", "C", "C", "C", "C", "C", "C", "C", "C", "C", "C", "C", "C", "C", "C", "C", "C", "C", "C", "C", "C", "C", "H", "H", "H", "H", "H", "H", "Al", "Al", "Al", "Al", "Al", "Al", "Al", "Al", "Al", "Al", "Al", "Al", "Al", "Al", "Al", "Al", "Al", "Al", "Al", "Al", "Al", "Al", "Al", "Al", "Al", "Al", "Al", "Al", "Al", "Al", "H", "H", "H", "H", "H", "H", "C", "C", "C", "C", "C", "C", "C", "C", "C", "C", "C", "C", "C", "C", "C", "C", "C", "C", "C", "C", "C", "C", "C", "C", "C", "C", "C", "C", "C", "C", "C", "C", "C", "C", "C", "C", "C", "C", "C", "C", "C", "C", "C", "C", "C", "C", "C", "C", "C", "C", "C", "C", "C", "C", "C", "C", "C", "C", "C", "C", "C", "C", "C", "C", "C", "C", "C", "C", "C", "C", "C", "C", "C", "C", "C", "C", "C", "C", "C", "C", "C", "C", "C", "C", "C", "C", "C", "C", "C", "C", "C", "C", "C", "C", "C", "C", "C", "C", "C", "C", "C", "C", "C", "C", "C", "C", "C", "C", "C", "C", "C", "C", "C", "C", "C", "C", "C", "C", "C", "C", "C", "C", "C", "C", "C", "C", "C", "C", "C", "C", "C", "C", "H", "H", "H", "H", "H", "H", "Al", "Al", "Al", "Al", "Al", "Al", "Al", "Al", "Al", "Al", "Al", "Al", "Al", "Al", "Al", "Al", "Al", "Al", "Al", "Al", "Al"], "cartesian_positions_angstrom": [[-4.24, -6.318, -15.53], [-5.08, -3.8, -15.53], [-0.883, -1.282, -15.53], [-6.775, -5.561, -14.172], [-3.417, -0.525, -14.172], [-2.578, -3.043, -14.172], [-3.394, -7.47, -13.084], [-4.233, -4.952, -13.083], [-5.072, -2.434, -13.082], [-6.318, -6.294, -9.839], [-3.758, -3.776, -9.839], [-6.316, -3.777, -9.84], [-3.756, -6.294, -9.838], [-3.757, -1.259, -9.838], [-1.278, -1.259, -9.837], [-3.329, -6.294, -8.831], [-6.743, -6.295, -8.831], [-6.742, -3.776, -8.833], [-3.328, -1.259, -8.832], [-3.329, -3.776, -8.833], [-1.707, -1.259, -8.831], [-3.686, -5.035, -8.022], [-3.686, -7.553, -8.022], [-6.384, -7.554, -8.022], [-3.687, -2.517, -8.023], [-6.385, -5.035, -8.023], [-1.349, -2.517, -8.021], [-2.518, -2.517, -7.03], [-2.517, -0.001, -7.03], [-5.036, -5.036, -7.214], [-2.518, -5.035, -7.03], [-5.035, -2.518, -7.213], [-2.518, -7.553, -7.03], [-2.518, -1.259, -6.178], [-5.036, -6.295, -6.287], [-2.518, -3.776, -6.179], [-5.036, -3.777, -6.287], [-2.518, -6.294, -6.179], [-5.036, -1.259, -6.287], [-3.79, -6.295, -5.341], [-1.246, -1.259, -5.34], [-3.79, -3.777, -5.341], [-3.79, -1.258, -5.34], [-1.246, -3.777, -5.341], [-6.281, -6.294, -5.34], [-3.79, -5.035, -4.451], [-1.244, -2.519, -4.451], [-3.791, -7.553, -4.451], [-6.281, -5.035, -4.451], [-3.791, 0.001, -4.451], [-3.791, -2.518, -4.451], [-5.036, -5.036, -3.561], [-5.036, -2.518, -3.561], [-2.518, -5.036, -3.561], [-2.518, -2.518, -3.561], [-2.518, 0.0, -3.561], [0.0, 0.0, -3.561], [-5.036, -3.777, -2.67], [-5.036, -1.259, -2.67], [-2.518, -3.777, -2.67], [-2.518, -1.259, -2.67], [-5.036, -6.294, -2.67], [-2.518, -6.294, -2.67], [-3.777, -6.294, -1.78], [-3.777, -3.777, -1.78], [-6.294, -6.294, -1.78], [-6.294, -3.777, -1.78], [-1.259, -1.259, -1.78], [-3.777, -1.259, -1.78], [-3.777, -5.036, -0.89], [-3.777, -2.518, -0.89], [-6.294, -5.036, -0.89], [-1.259, -2.518, -0.89], [-1.259, 0.0, -0.89], [-3.777, 0.0, -0.89], [-2.518, -7.553, 0.0], [-2.518, -5.036, 0.0], [-5.036, -7.553, 0.0], [-5.036, -5.036, 0.0], [-5.036, -2.518, 0.0], [-2.518, -2.518, 0.0], [-2.518, -6.294, 0.89], [-2.518, -3.777, 0.89], [-5.036, -6.294, 0.89], [-5.036, -3.777, 0.89], [-5.036, -1.259, 0.89], [-2.518, -1.259, 0.89], [-3.777, -1.259, 1.78], [-6.294, -6.294, 1.78], [-1.259, -1.259, 1.78], [-3.777, -6.294, 1.78], [-3.777, -3.777, 1.78], [-1.259, -3.777, 1.78], [-6.294, -7.553, 2.67], [-6.294, -5.036, 2.67], [-3.777, -7.553, 2.67], [-3.777, -5.036, 2.67], [-3.777, -2.518, 2.67], [-1.259, -2.518, 2.67], [-2.518, -2.518, 3.561], [-5.036, -7.553, 3.561], [-5.036, -2.518, 3.561], [-2.518, -7.553, 3.561], [-2.518, -5.036, 3.561], [-5.036, -5.036, 3.561], [-5.036, -6.294, 4.454], [-5.037, -1.259, 4.457], [-2.517, -3.777, 4.446], [-2.518, -1.259, 4.447], [-5.035, -3.777, 4.456], [-2.518, -6.294, 4.444], [-3.763, -1.259, 5.341], [-1.274, -1.259, 5.342], [-1.273, -3.776, 5.341], [-3.762, -6.294, 5.341], [-3.762, -3.777, 5.342], [-6.309, -6.294, 5.342], [-3.762, -2.517, 6.231], [-1.273, -2.518, 6.232], [-3.762, -5.036, 6.232], [-1.274, 0.0, 6.23], [-6.309, -5.035, 6.232], [-3.763, -0.0, 6.229], [-5.036, -0.0, 7.067], [-5.035, -2.518, 7.068], [-2.518, -5.036, 7.178], [-5.035, -5.036, 7.069], [-2.518, -2.518, 7.178], [-2.519, -0.0, 7.177], [-5.036, -1.259, 7.919], [-2.517, -6.294, 8.104], [-2.516, -3.776, 8.104], [-5.035, -3.776, 7.92], [-5.035, -6.295, 7.92], [-2.519, -1.259, 8.104], [-3.866, -3.777, 8.912], [-6.203, -3.776, 8.914], [-3.868, -1.258, 8.913], [-6.203, -6.295, 8.913], [-1.169, -1.257, 8.912], [-3.867, -6.294, 8.912], [-4.225, -2.518, 9.723], [-4.226, 0.0, 9.723], [-5.847, -2.516, 9.722], [-0.811, 0.001, 9.722], [-0.81, -5.036, 9.722], [-4.224, -5.035, 9.724], [-3.799, 0.001, 10.731], [-1.237, 0.001, 10.73], [-3.8, -2.518, 10.731], [-1.238, -2.516, 10.73], [-6.272, -5.035, 10.73], [-3.799, -5.036, 10.733], [-5.124, -6.434, 13.988], [-1.769, -1.399, 13.986], [-5.963, -3.917, 13.989], [-4.264, -0.793, 15.075], [-2.584, -5.828, 15.077], [-3.423, -3.31, 15.076], [-1.766, -0.032, 16.432], [-5.122, -5.067, 16.435], [-0.927, -2.55, 16.434], [-2.597, -4.417, 17.603], [-3.437, -1.899, 17.602], [-6.794, -6.935, 17.602], [-4.216, -6.2, 18.884], [-5.056, -3.682, 18.884], [-0.86, -1.165, 18.883], [-3.363, -0.502, 20.129], [-6.72, -5.537, 20.13], [-2.524, -3.02, 20.13], [-4.98, -2.286, 21.413], [-3.302, -7.322, 21.412], [-4.141, -4.804, 21.413], [-6.758, -13.87, -15.532], [-7.598, -11.353, -15.533], [-3.401, -8.835, -15.532], [-9.294, -13.114, -14.174], [-5.936, -8.078, -14.173], [-5.098, -10.596, -14.175], [-5.912, -15.024, -13.084], [-6.753, -12.506, -13.086], [-7.591, -9.988, -13.086], [-8.789, -13.848, -9.842], [-6.315, -11.33, -9.837], [-8.788, -11.33, -9.839], [-6.315, -13.848, -9.839], [-6.318, -8.812, -9.839], [-3.755, -8.812, -9.839], [-6.742, -13.849, -8.832], [-8.364, -13.848, -8.834], [-8.363, -11.33, -8.831], [-6.744, -8.812, -8.831], [-6.742, -11.33, -8.83], [-3.328, -8.812, -8.831], [-6.384, -12.59, -8.022], [-6.383, -15.107, -8.022], [-8.722, -15.106, -8.023], [-6.384, -10.07, -8.021], [-8.721, -12.589, -8.023], [-3.686, -10.07, -8.023], [-5.034, -10.072, -7.214], [-5.035, -7.552, -7.214], [-7.553, -12.589, -7.03], [-5.035, -12.588, -7.214], [-7.553, -10.072, -7.03], [-5.034, -15.106, -7.213], [-5.036, -8.812, -6.288], [-7.554, -13.848, -6.179], [-5.036, -11.329, -6.286], [-7.553, -11.331, -6.179], [-5.036, -13.848, -6.287], [-7.553, -8.812, -6.18], [-6.282, -13.848, -5.341], [-3.79, -8.812, -5.341], [-6.281, -11.33, -5.34], [-6.282, -8.812, -5.34], [-3.79, -11.33, -5.34], [-8.826, -13.847, -5.341], [-6.281, -12.589, -4.451], [-3.791, -10.071, -4.451], [-6.28, -15.106, -4.451], [-8.825, -12.589, -4.451], [-6.28, -7.553, -4.451], [-6.28, -10.071, -4.451], [-7.553, -12.589, -3.561], [-7.553, -10.071, -3.561], [-5.035, -12.589, -3.561], [-5.035, -10.071, -3.561], [-5.035, -7.553, -3.561], [-2.518, -7.553, -3.561], [-7.553, -11.33, -2.67], [-7.553, -8.812, -2.67], [-5.035, -11.33, -2.67], [-5.035, -8.812, -2.67], [-7.553, -13.848, -2.67], [-5.035, -13.848, -2.67], [-6.294, -13.848, -1.78], [-6.294, -11.33, -1.78], [-8.812, -13.848, -1.78], [-8.812, -11.33, -1.78], [-3.777, -8.812, -1.78], [-6.294, -8.812, -1.78], [-6.294, -12.589, -0.89], [-6.294, -10.071, -0.89], [-8.812, -12.589, -0.89], [-3.777, -10.071, -0.89], [-3.777, -7.553, -0.89], [-6.294, -7.553, -0.89], [-5.035, -15.106, 0.0], [-5.035, -12.589, 0.0], [-7.553, -15.106, 0.0], [-7.553, -12.589, 0.0], [-7.553, -10.071, 0.0], [-5.035, -10.071, 0.0], [-5.035, -13.848, 0.89], [-5.035, -11.33, 0.89], [-7.553, -13.848, 0.89], [-7.553, -11.33, 0.89], [-7.553, -8.812, 0.89], [-5.035, -8.812, 0.89], [-6.294, -8.812, 1.78], [-8.812, -13.848, 1.78], [-3.777, -8.812, 1.78], [-6.294, -13.848, 1.78], [-6.294, -11.33, 1.78], [-3.777, -11.33, 1.78], [-8.812, -15.106, 2.67], [-8.812, -12.589, 2.67], [-6.294, -15.106, 2.67], [-6.294, -12.589, 2.67], [-6.294, -10.071, 2.67], [-3.777, -10.071, 2.67], [-5.035, -10.071, 3.561], [-7.553, -15.106, 3.561], [-7.553, -10.071, 3.561], [-5.035, -15.106, 3.561], [-5.035, -12.589, 3.561], [-7.553, -12.589, 3.561], [-7.553, -13.848, 4.447], [-7.553, -8.813, 4.445], [-5.036, -11.33, 4.456], [-5.035, -8.812, 4.454], [-7.554, -11.33, 4.446], [-5.035, -13.847, 4.457], [-6.308, -8.812, 5.341], [-3.762, -8.812, 5.342], [-3.763, -11.33, 5.342], [-6.308, -13.847, 5.341], [-6.31, -11.33, 5.342], [-8.797, -13.847, 5.342], [-6.309, -10.071, 6.232], [-3.762, -10.071, 6.232], [-6.309, -12.59, 6.232], [-3.762, -7.553, 6.232], [-8.797, -12.589, 6.232], [-6.309, -7.553, 6.232], [-7.553, -7.552, 7.178], [-7.553, -10.07, 7.178], [-5.036, -12.589, 7.068], [-7.553, -12.589, 7.178], [-5.036, -10.071, 7.069], [-5.035, -7.553, 7.068], [-7.552, -8.811, 8.104], [-5.035, -13.848, 7.919], [-5.036, -11.33, 7.92], [-7.555, -11.33, 8.103], [-7.554, -13.848, 8.104], [-5.035, -8.812, 7.92], [-6.206, -11.329, 8.912], [-8.903, -11.329, 8.913], [-6.203, -8.812, 8.914], [-8.903, -13.848, 8.913], [-3.866, -8.811, 8.912], [-6.204, -13.847, 8.912], [-5.845, -10.071, 9.724], [-5.844, -7.553, 9.723], [-9.259, -10.069, 9.722], [-4.223, -7.553, 9.723], [-4.224, -12.589, 9.722], [-5.846, -12.588, 9.722], [-6.272, -7.554, 10.73], [-3.796, -7.553, 10.731], [-6.271, -10.071, 10.732], [-3.797, -10.069, 10.73], [-8.833, -12.589, 10.73], [-6.272, -12.588, 10.73], [-7.644, -13.988, 13.985], [-4.286, -8.952, 13.987], [-8.483, -11.47, 13.985], [-6.781, -8.345, 15.075], [-5.103, -13.381, 15.074], [-5.942, -10.863, 15.074], [-4.284, -7.585, 16.434], [-7.641, -12.621, 16.432], [-3.445, -10.103, 16.433], [-5.115, -11.97, 17.6], [-5.955, -9.452, 17.601], [-9.312, -14.488, 17.601], [-6.735, -13.753, 18.881], [-7.574, -11.236, 18.881], [-3.378, -8.718, 18.883], [-5.881, -8.055, 20.129], [-9.238, -13.091, 20.128], [-5.042, -10.573, 20.128], [-7.498, -9.84, 21.411], [-5.819, -14.875, 21.412], [-6.66, -12.357, 21.41]]}}], "notes_on_the_results": {"notes": ["at hole barriers under 0.59 eV the Fermi level is inside r²SCAN's own valence band, whose holes may hold the barrier up"]}, "run_times": ["structure search with the learned potential PET-MAD, 2 runs (174 to 218 atoms): 1,825 to 1,986 s each on 16 vCPUs (AMD EPYC).", "r²SCAN relaxation in our DFT code, 2 runs (174 to 218 atoms): 266 to 333 s each on 16 vCPUs (AMD EPYC).", "r²SCAN single point in our DFT code (218 atoms): 421 s on 16 vCPUs (AMD EPYC).", "relaxation with the learned potential PET-MAD (348 atoms): 97 s on 16 vCPUs (Intel Xeon).", "r²SCAN relaxation in our DFT code (348 atoms): 1,477 s on 16 vCPUs (Intel Xeon).", "r²SCAN single point in our DFT code (348 atoms): 615 s on 16 vCPUs (Intel Xeon)."]}